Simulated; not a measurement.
{"formula": "AgGaAl6", "space_group": "P4/mmm", "property": "plasma frequency and Fermi velocity", "method": {"name": "r²SCAN", "program": "The DFT code and BoltzTraP2 26.3.1", "known_error": "In our tests on 28 metals, its plasma frequencies missed the measured ones by 13% in the median and were mostly too high, most of all in the magnets Fe and FeSn, at 1.7 and 2.6 times the measured."}, "notes": ["BoltzTraP2 interpolated the bands from 2352 irreducible k-points. The sums over the Fermi surface are at 300 K, without spin–orbit coupling. The plasma frequency is Drude's, unscreened. All electrons are taken to have one mean free path λ, which isn't calculated. Correlations that make electrons heavier are left out."], "values": {"plasma_frequency_eV": 9.83, "rms_fermi_velocity_1e5_m_per_s": 12.6, "resistivity_times_mean_free_path_1e-16_ohm_m2": 6.71, "lowest_plasma_frequency_eV": 9.29, "highest_plasma_frequency_eV": 10.09, "resistivity_times_mean_free_path_along_best_axis_1e-16_ohm_m2": 6.39, "resistivity_times_mean_free_path_along_worst_axis_1e-16_ohm_m2": 7.48}, "structure": {"cell": {"a": 4.963, "c": 5.458}, "sites": [["Ag", "1a", 0, 0, 0], ["Ga", "1b", 0, 0, 0.5], ["Al", "1c", 0.5, 0.5, 0], ["Al", "1d", 0.5, 0.5, 0.5], ["Al", "4i", 0, 0.5, 0.2522]], "relaxed_in": "r²SCAN", "starting_structure": "a calculated one from the Alexandria database"}, "ground_state": {"method": "r²SCAN", "program": "dft", "energy_above_hull_meV_per_atom": 142, "magnetic_order": "none"}, "notes_on_the_results": {"notes": ["The plasma frequency is 10.09 eV in the ab plane and 9.29 along c, with a root mean square of 9.83. On their own k-mesh, these sums have 0.39 states per eV and atom at the Fermi level.", "The resistivity times λ is 6.39 × 10⁻¹⁶ Ω m² in the ab plane and 7.48 along c, with a harmonic mean of 6.71."]}, "run_times": {"this_property": ["r²SCAN single point with band energies, 2 runs (8 atoms, 320 k-points): 7 s (bands at 70 k-points) and 10 s (bands at 160 k-points) on 4 vCPUs (AMD EPYC).", "r²SCAN single point with band energies, 8 runs (8 atoms, 320 k-points): from 5 s (bands at 320 k-points) to 10 s (bands at 1,176 k-points) on 16 vCPUs (AMD EPYC), summing to 66 s.", "BoltzTraP2, band interpolation and Boltzmann transport, 5 runs (8 atoms): from 11 s (5 bands, 70 irreducible k-points) to 43 s (6 bands, 2,352 irreducible k-points) on 4 vCPUs (Intel Xeon), summing to 95 s.", "Together these used 25 vCPU-minutes."]}}